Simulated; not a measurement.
{"formula": "Pb3In2Cl8", "space_group": "C2/m", "property": "relaxed structure and formation energy", "method": {"name": "r²SCAN+rVV10", "program": "dft", "known_error": "On layered crystals in our tests, it missed measured formation enthalpies by 0.08 eV per atom and volumes by 1.9% on average. Its competing phases and elements may have used any of our builds. Put on one zero, their energies agreed within 0.13 meV per atom in nine of ten, but about one magnetic run in fifty ended in another state."}, "notes": ["A learned potential took the relaxation's first steps, and DFT finished it. No distortion of lower symmetry was looked for, except any that an order of spins or orbitals brings, so the crystal may be unstable against one.", "The values with spin–orbit coupling rest on a further run, with no atom moved. All the others leave it out. In our tests on four compounds of Pb, formation energies lay 0.12 eV per atom below measured enthalpies on average without the coupling, and 0.03 below with it.", "The hull is built from a list of measured and predicted phases of these elements, in the same method. Most of those were relaxed by a learned potential and then loosely by DFT, which in a few left the potential's cell as it was.", "Without spin–orbit coupling, which lowers free atoms of Tl, Pb, Bi and Po, the cohesive energy is too high.", "A label such as Pb1 counts that element's sites, in the structure's order.", "The formation energy is relative to fcc Pb, fcc In and Cl₂ molecules.", "Without spin–orbit coupling, the gap in r²SCAN+rVV10 of a halide of Tl or Pb is typically about 10% too narrow.", "With spin–orbit coupling a gap in r²SCAN+rVV10 is usually too narrow, so it needn't be nearer the real one than the gap without."], "values": {"formation_energy_eV_per_atom": -1.224, "energy_above_hull_meV_per_atom": 100, "cohesive_energy_eV_per_atom": 3.15, "band_gap_eV": 2.41, "gap_is_direct": true, "least_direct_gap_eV": 2.41, "density_g_per_cm3": 4.25, "volume_Å3_per_atom": 34.13, "magnetic_order": "none", "formation_energy_with_spin_orbit_eV_per_atom": -1.15, "band_gap_with_spin_orbit_eV": 2.02, "least_direct_gap_with_spin_orbit_eV": 2.02, "dimensions_of_bonding": 2, "is_polar": false, "nearest_neighbours_Å": {"Pb–Cl": 2.84, "In–Cl": 2.95}, "neighbours": {"Pb1": "6 Cl (4 at 2.89 and 2 at 2.91 Å) [PbCl₆ octahedron, angles 87 to 93°]", "Pb2": "6 Cl (2 at 2.84, 2 at 2.89 and 2 at 2.97 Å) [PbCl₆ octahedron, angles 85 to 94°]", "In": "6 Cl (3 at 2.95 to 2.97 and 3 at 3.41 to 3.43 Å)", "Cl1": "3 Pb (1 at 2.91 and 2 at 2.97 Å) and 1 In at 3.43 Å", "Cl2": "2 Pb at 2.84 Å and 1 In at 2.95 Å", "Cl3": "2 Pb at 2.89 Å and 2 In at 2.97 and 3.41 Å"}, "lowest_mixture_of_other_formulas": [{"formula": "PbCl2", "space_group": "Pnma", "share_of_atoms": 0.692, "formation_energy_eV_per_atom": -1.464, "structure_is_from": "the Materials Project"}, {"formula": "In7Cl9", "space_group": "Pa-3", "share_of_atoms": 0.274, "formation_energy_eV_per_atom": -1.137, "structure_is_from": "the Materials Project"}, {"formula": "In", "share_of_atoms": 0.034}], "energy_above_that_mixture_meV_per_atom": 100}, "structure": {"cell": {"a": 14.33, "b": 8.518, "c": 7.27, "beta": 89.73}, "sites": [["Pb", "2a", 0, 0, 0], ["Pb", "4h", 0, 0.2576, 0.5], ["In", "4i", 0.2802, 0, 0.9965], ["Cl", "4i", 0.1117, 0, 0.3327], ["Cl", "4i", 0.385, 0, 0.6462], ["Cl", "8j", 0.1111, 0.2431, 0.8296]], "relaxed_in": "r²SCAN+rVV10", "before_relaxation": {"source": "a calculated one from the Alexandria database", "space_group": "C2/m", "cell": {"a": 14.638, "b": 8.773, "c": 7.37, "beta": 90.54}, "sites": [["Pb", "2a", 0, 0, 0], ["Pb", "4h", 0, 0.2561, 0.5], ["In", "4i", 0.2852, 0, 0.996], ["Cl", "4i", 0.1082, 0, 0.3337], ["Cl", "4i", 0.3921, 0, 0.6471], ["Cl", "8j", 0.1133, 0.2317, 0.8286]]}}, "notes_on_the_results": {"notes": ["Through its 6 Cl, Pb1 shares faces with 2 In, edges with 4 Pb, and corners with 4 In. Through its 6 Cl, Pb2 shares edges with 4 Pb, and corners with 8 In. Through its 6 Cl, In shares a face with 1 Pb, edges with 2 In, and corners with 10 Pb.", "The strongest bonds, judged by their lengths, form layers, and the shortest contact between those is In–Cl at 3.41 Å.", "Another structure of this formula, one from Alexandria in space group C2/m too, lies 4 meV per atom below the crystal, which counts as a tie, and has nearly the same volume.", "No moments survive from a start with parallel spins.", "The band gap is direct, at Γ."]}, "run_times": {"relaxation_and_ground_state": ["The learned potential PET-MAD, first guess at the structure, which DFT may not use (13 atoms): 16 s on 4 vCPUs (Intel Xeon).", "r²SCAN+rVV10 single point, 2 runs (13 atoms): 16 s (18 k-points) and 36 s (24 k-points, spin-polarised) on 4 vCPUs (Intel Xeon).", "r²SCAN+rVV10 relaxation, 2 runs (13 atoms): 8 s (90 k-points, 2 steps) and 9 s (24 k-points, 9 steps) on 16 vCPUs.", "r²SCAN+rVV10 single point with band energies (13 atoms, 24 k-points, bands at 65 k-points): 16 s on 16 vCPUs (Intel Xeon).", "r²SCAN+rVV10 single point with band energies (13 atoms, 24 k-points, bands at 5 k-points): 15 s on 4 vCPUs (Intel Xeon).", "r²SCAN+rVV10+SOC single point with band energies, 2 runs (13 atoms, 18 k-points): 15 s (with a search for the band edges over many further k-points) and 33 s (bands at 11 k-points) on 16 vCPUs (Intel Xeon).", "Together these used 27 vCPU-minutes."]}}